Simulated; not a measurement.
{"formula": "CaCd3F8", "space_group": "Pm-3m", "property": "electric field gradients and quadrupole couplings", "method": {"name": "r²SCAN", "program": "dft", "known_error": "In our tests on 74 crystals, 83 quadrupole couplings of various elements lay typically 10% from the measured ones, and within 25% four times in five, though small ones can be far off."}, "notes": ["The gradients are for atoms at rest. Vzz is the tensor's principal value of largest size.", "The remaining notes are on the crystal's structure and ground state.", "The gap of a halide in r²SCAN is typically 25 to 35% too narrow, by our tests."], "values": {"sites": {"Ca": {"Vzz_1e21_V_per_m2": 0.0}, "Cd": {"Vzz_1e21_V_per_m2": -0.24, "asymmetry": 0.0, "Vzz_axis": "along ⟨100⟩"}, "F": {"Vzz_1e21_V_per_m2": -2.2, "asymmetry": 0.0}}}, "structure": {"cell": {"a": 5.402}, "sites": [["Ca", "1a", 0, 0, 0], ["Cd", "3c", 0, 0.5, 0.5], ["F", "8g", 0.2504, 0.2504, 0.2504]], "relaxed_in": "r²SCAN", "starting_structure": "a calculated one from the Alexandria database"}, "ground_state": {"method": "r²SCAN", "program": "dft", "energy_above_hull_meV_per_atom": 2, "magnetic_order": "none"}, "notes_on_the_results": {"notes": ["Among the atoms of Cd, Vzz lies along 3 different directions."]}, "run_times": {"this_property": ["r²SCAN single point with electric field gradients (12 atoms, 256 k-points): 3 s on 4 vCPUs (AMD EPYC)."]}}